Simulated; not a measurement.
{"formula": "Cu2SiTe3", "space_group": "Cc", "property": "electronic permittivity and Born charges", "method": {"name": "HSE06 perturbation theory, with the ions held, on the structure from r²SCAN+rVV10", "program": "dft", "known_error": "In our tests of HSE06 on 19 crystals without moments, the electronic permittivity was typically 2% from the measured one, and at worst 35% too low."}, "notes": ["The structure's stability wasn't tested in HSE06.", "The remaining notes are on the crystal's structure and ground state.", "The ground state's two gaps alone don't show whether spin–orbit coupling has inverted the bands.", "r²SCAN+rVV10 puts Cu's and Ag's filled d levels too high, so such a compound's gap is typically 0.6 to 1.1 eV too narrow, and can close.", "With spin–orbit coupling a gap in r²SCAN+rVV10 is usually too narrow, unless the bands are inverted, so it needn't be nearer the real one than the gap without."], "caution": "Some of these results are doubtful; see the notes after them.", "structure": {"cell": {"a": 7.191, "b": 12.532, "c": 7.208, "beta": 108.97}, "sites": [["Cu", "4a", 0, 0.0851, 0], ["Cu", "4a", 0.0127, 0.2534, 0.5045], ["Si", "4a", 0.0219, 0.415, 0.0201], ["Te", "4a", 0.3799, 0.084, 0.1345], ["Te", "4a", 0.3858, 0.2481, 0.6329], ["Te", "4a", 0.391, 0.4151, 0.1265]], "relaxed_in": "r²SCAN+rVV10", "starting_structure": "a calculated one from the Materials Project"}, "values": {"electronic_permittivity": null, "refractive_index": null, "principal_refractive_indices": null, "birefringence": null, "reflectance_below_the_gap": null, "electronic_polarisability_Å3_per_formula_unit": null, "electronic_permittivity_tensor": null, "born_charges_e": null}, "ground_state": {"method": "r²SCAN+rVV10", "program": "dft", "energy_above_hull_meV_per_atom": 21, "magnetic_order": "none"}, "notes_on_the_results": {"notes": ["The numbers that follow are only as calculated, and are too unsure to count as results. The response to a field didn't converge with the k-points of our usual mesh, and no finer one was run. The DFT code puts the error of ε∞ at 1.6.", "Electronic permittivity ε∞, with the ions held: 10.70 along b, and from 10.46 to 11.65 in the plane of a and c, with a mean of 10.94. Well below the gap and above the vibrations, the mean gives a refractive index of 3.307, and the birefringence is 0.180.", "Born charges in e, as means over directions: Cu1 +0.69, Cu2 +0.71, Si +2.31 (principal values +2.05, +2.26 and +2.63), Te1 −1.21 (principal values −2.14, −0.81 and −0.67), Te2 −1.23 (principal values −1.45, −1.29 and −0.96), Te3 −1.28 (principal values −1.58, −1.17 and −1.08).", "Where the gap without exact exchange is narrow or closed, as it is here, HSE06's electronic permittivity can be far off.", "Spin–orbit coupling may invert the bands, and these values, which leave it out, could then be far off.", "The remaining notes are on the crystal's structure and ground state.", "Only estimates put some other structures of this formula higher, so one may still be lower. They rest on stored DFT results in the DFT code's r²SCAN, shifted by a fit to the scale of the DFT code's r²SCAN+rVV10. Only the shift depends on structures that a learned potential relaxed."]}, "run_times": {"this_property": ["HSE06 single point (12 atoms, 3×3×3 k-mesh): 33 s on 16 vCPUs (AMD EPYC).", "HSE06 DFPT permittivity and Born charges with their ground state (12 atoms, 3×3×3 k-mesh, 6×6×6 k-mesh for the field's response in a reduced basis, 2×2×2 k-mesh for the exact exchange in that response): 57 min on 32 vCPUs (Intel Xeon).", "Together these used 30 vCPU-hours."]}}